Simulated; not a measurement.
{"formula": "BeSiAsP", "space_group": "I2_12_12_1", "property": "orbital make-up of the electronic states", "method": {"name": "r²SCAN, with Löwdin's projections of the states", "program": "our DFT code", "known_error": "In our tests on 61 crystals, our DFT code and VASP agreed within 0.05 eV on a centre and 1 point on a share nine times in ten, but another choice of orbitals often changes a share by 10 to 60% of itself, and typically moves a centre by 0.1 eV, or by 0.3 for an early metal's d and 0.7 for a metal's p."}, "notes": ["Our DFT code projects the states on free atoms' orbitals, made orthogonal by Löwdin's method, and our own script averages over energy, so counts and shares are approximate.", "A shell's centre is the mean energy of the middle 80% of its filled states, over all its element's atoms, and its marks are the means around their 10% and 90% points. Its count includes its share of the bonds, so a formally empty shell has one too.", "Energies are from the valence-band top, and states are counted down to −17 eV. A shell may have gaps between its marks, so its centre is a mean and needn't be a level. Weight in a distant band can pull a mark far out, and the centre too.", "The shares of the highest filled and the lowest empty state are means over any states that are degenerate with them. Those within 0.3 eV can differ, since a flatter band nearby can outweigh that state.", "The remaining notes are on the crystal's structure and ground state.", "The gap in r²SCAN is typically 20 to 30% too narrow, by our tests."], "caution": "Some of these results are doubtful; see the notes after them.", "structure": {"cell": {"a": 5.221, "b": 5.233, "c": 10.416}, "sites": [["Be", "4c", 0, 0.25, 0.119], ["Si", "4c", 0, 0.25, 0.6213], ["As", "4a", 0.7692, 0, 0.25], ["P", "4b", 0.25, 0.0107, 0]], "relaxed_in": "r²SCAN", "starting_structure": "a calculated one from the Open Quantum Materials Database"}, "values": {"filled_shells": {"Si 3p": {"electrons_per_atom": 2.4, "centre_eV": null, "lower_mark_eV": null, "upper_mark_eV": -1.8}, "As 4s": {"electrons_per_atom": 1.4, "centre_eV": -11.11, "lower_mark_eV": -12.9, "upper_mark_eV": -6.0}, "As 4p": {"electrons_per_atom": 3.6, "centre_eV": -3.13, "lower_mark_eV": -6.6, "upper_mark_eV": -1.0}, "P 3p": {"electrons_per_atom": 3.7, "centre_eV": -3.45, "lower_mark_eV": -6.8, "upper_mark_eV": -1.2}}, "shares_within_0.3_eV_of_the_valence_band_top_percent": {"As 4p": 43, "P 3p": 34, "Si 3p": 7, "the rest": 15}, "shares_within_0.3_eV_of_the_conduction_band_bottom_percent": {"Si 3p": 30, "As 4s": 17, "As 4p": 8, "P 3p": 3, "the rest": 43}, "shares_of_the_highest_filled_state_percent": {"As 4p": 47, "P 3p": 33, "Si 3p": 6, "the rest": 14}, "shares_of_the_lowest_empty_state_percent": {"Si 3p": 30, "As 4s": 22, "As 4p": 4, "P 3p": 1, "the rest": 42}}, "ground_state": {"method": "r²SCAN", "program": "our DFT code", "energy_above_hull_meV_per_atom": 8, "magnetic_order": "none"}, "notes_on_the_results": {"notes": ["Part of Si 3p lies far down, among the s bands, which pull its lower mark down to −11.3 eV, and can pull its centre too, which comes out at −4.92 eV, so neither is given as a value.", "The rest of the states lies in shells that aren't named, such as most elements' outer s, or in no orbital, as between the atoms. At the conduction-band bottom it is so large that the named shells are a poor description."]}, "run_times": {"this_property": ["Our DFT code, r²SCAN single point with density of states (8 atoms, 6×6×6 k-mesh, 12×12×12 k-mesh for the density of states): 16 s on 16 vCPUs (AMD EPYC)."]}}